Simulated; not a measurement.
{"formula": "Dy2O3", "space_group": "C2/m", "property": "point defect", "of": {"defect": "F on O's site", "site": ["O", "4i", 0.0287, 0, 0.6564]}, "method": {"name": "HSE06 supercell at one k-point, with the atoms held where r²SCAN left them after a search in PBEsol, and corrected for its size", "program": "VASP 6.6.1, with our DFT code for the band gap and the permittivities, and pydefect 0.10.1 for the correction", "known_error": "Twenty donors' levels were 0.13 eV from measured ones on average, but the eight deeper than 0.1 eV were 0.3 off and the worst 1.2."}, "notes": ["Charges from +1 to −1 were calculated, in a supercell of 75 atoms whose images lie 10.2 Å apart. There, at one mean-value k-point, away from Γ, VASP relaxed eleven defect structures with PBEsol, and then, with r²SCAN, the best at each charge that the defect held. A relaxation stops, often at its first step in the second functional, once it is predicted to gain under 4 meV more in the first or 8 meV in the second, and that gain is counted. One that runs out of steps may have up to 50 meV left. The size correction (after Kumagai and Oba) uses a static permittivity of 18 to 28 by axis. Of three sites it is on the one that is lowest at a charge of +1, by 0.06 and 0.07 eV in PBEsol. Its other charges were started only there, and on another site its levels may differ. Of the five sites that O has, only three were calculated.", "Only the nearest neighbours are listed, so longer bonds may be left out.", "The remaining notes are on the crystal's structure and ground state.", "Dy is calculated as trivalent, with its 4f electrons held in the core, so their moment and levels are left out. Its PAW file is pslibrary's, regenerated with an added f projector that was set by agreement with VASP.", "The gap in r²SCAN is usually too narrow, but the 4f levels that are left out, above all Pr's and Tb's, can really lie inside a wide gap, and make the real one narrower still."], "caution": "Some of these results are doubtful; see the notes after them.", "structure": {"cell": {"a": 13.91, "b": 3.486, "c": 8.596, "beta": 100.07}, "sites": [["Dy", "4i", 0.135, 0, 0.487], ["Dy", "4i", 0.1907, 0, 0.1373], ["Dy", "4i", 0.4669, 0, 0.1869], ["O", "2a", 0, 0, 0], ["O", "4i", 0.0287, 0, 0.6564], ["O", "4i", 0.2941, 0, 0.3764], ["O", "4i", 0.3251, 0, 0.0299], ["O", "4i", 0.3721, 0, 0.7175]], "relaxed_in": "r²SCAN", "starting_structure": "a calculated one from the Open Quantum Materials Database"}, "values": {"host_band_gap_eV": 5.56, "stable_charges": null, "transition_levels": [{"charges": "+1/-1", "above_valence_band_eV": null, "below_conduction_band_eV": null}]}, "ground_state": {"method": "r²SCAN", "program": "our DFT code", "energy_above_hull_meV_per_atom": 27, "magnetic_order_without_4f_moments": "none"}, "notes_on_the_results": {"notes": ["VASP then ran HSE06 on two of the defect's structures and on the perfect cell, with the atoms held. Those are the states that were stable in r²SCAN or might become so, and the hybrid hasn't tested any other charge. The valence-band top is the perfect cell's highest level, moved by r²SCAN's step from its k-point to the true top, and the gap of 5.6 eV is HSE06's by our DFT code. The 4f electrons of Dy are held in the core, so any band edge, level or trapping that they would bring is left out.", "As the Fermi level rises through the gap, the defect's charge seems to go from +1 to −1. (+1/−1) isn't settled: at a charge of 0, the search for a trapped electron found only one that has at most a quarter of its orbital on any one atom, and whose depth this method can't give. Whatever that state's energy, the charges +1 and −1 cross 5.32 eV above the valence-band top and 0.24 eV below the conduction-band bottom, so the donor level is at least that deep. The charge of −1 may not be stable at all, since the state at a charge of 0 may lie lower.", "Counting from the valence-band top, the study from r²SCAN's energies, in the same gap, has (+1/−1) unsettled at 5.29 eV.", "At a charge of +1, it has 4 Dy at 2.30 to 2.60 Å and 1 O at 2.63 Å, where O had 4 Dy at 2.20 to 2.39 Å and 1 O at 2.67 Å. At a charge of −1, it has 4 Dy at 2.20 to 2.55 Å and 1 O at 2.73 Å, where O had 4 Dy at 2.20 to 2.39 Å and 1 O at 2.67 Å, and lies 0.3 Å off the site.", "At a charge of −1 the extra electrons spread widely from each of the search's usual starting structures that settled in PBEsol, whose conduction band lies too low. So four distorted starting structures were relaxed again at a k-point where that band lies 0.20 eV higher. The lowest structure that kept those electrons localised was relaxed in r²SCAN at the usual k-point, and kept them there too.", "HSE06 often makes so wide a gap too narrow, by a few tenths of an eV or, in the widest, by over 2 eV, so levels may lie further from one edge or both than is given, and one just inside the true gap may be missed.", "The remaining notes are on the crystal's structure and ground state.", "The crystal lies 27 meV per atom above another structure of this formula, one from the Materials Project in space group Ia-3."]}, "run_times": {"this_property": ["Our DFT code, r²SCAN single point (15 atoms, 60 k-points): 9 s on 4 vCPUs (AMD EPYC).", "Our DFT code, HSE06 single point with band energies (15 atoms, 36 k-points, bands at 4 k-points): 94 s on 16 vCPUs (AMD EPYC).", "Our DFT code, r²SCAN single point with band energies (15 atoms, 108 k-points, bands at 4 k-points): 11 s on 4 vCPUs (AMD EPYC).", "Our DFT code, r²SCAN DFPT Γ-point phonons, permittivity and Born charges with their ground state (15 atoms, 60 k-points, 80-point k-mesh for the field's response in a reduced basis, 192-point k-mesh for the sum of the electric susceptibility): 12 min on 16 vCPUs (Intel Xeon).", "pydefect, finite-size charge corrections, 20 runs: 2 to 4 s each on 4 vCPUs, summing to 48 s.", "Its runs, timed or not, include those on the perfect crystal, and the semilocal search for the defect's structures."]}}